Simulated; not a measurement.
{"formula": "Ag2WO4", "space_group": "Fd-3m", "property": "relaxed structure and ground state", "method": {"name": "PBE+D3", "program": "dft", "in_general": "The crystal is relaxed with density functional theory in a plane-wave PAW code, using PBE+D3, with spin. That is PBE, a GGA functional, with the D3(BJ) correction for dispersion forces. DFT starts from a learned potential's guess (PET-MAD or PET-OMat) where that lies near the starting structure, and from the starting structure too where the guess goes far. A few collinear magnetic orders are tried wherever a moment survives, and the relaxation keeps the starting symmetry unless such an order lowers it. All this is at 0 K, for perfectly ordered crystals, without zero-point energy, spin–orbit coupling or a Hubbard U."}, "caution": "Some of these results are doubtful; see the notes after them.", "structure": {"origin_choice": 2, "cell": {"a": 9.375}, "sites": [["Ag", "16c", 0, 0, 0], ["W", "8b", 0.375, 0.375, 0.375], ["O", "32e", 0.2644, 0.2644, 0.2644]], "relaxed_in": "PBE+D3", "starting_structure": "a calculated one from the Open Quantum Materials Database", "before_relaxation": {"space_group": "Fd-3m", "origin_choice": 2, "cell": {"a": 9.34}, "sites": [["Ag", "16c", 0, 0, 0], ["W", "8b", 0.375, 0.375, 0.375], ["O", "32e", 0.2635, 0.2635, 0.2635]]}}, "values": {"volume_Å3_per_atom": 14.71, "density_g_per_cm3": 7.47, "formation_energy_eV_per_atom": -1.221, "band_gap_eV": 1.63, "least_direct_gap_eV": 1.63, "magnetic_order": "none"}, "notes_on_the_results": {"notes": ["Relaxed Ag₂WO₄: space group Fd-3m, 14 atoms in the primitive cell, 14.71 Å³ per atom, 7.47 g/cm³", "Neighbours: Ag has 6 O at 2.49 Å [AgO₆ octahedron, angles 84 to 96°]. W has 4 O at 1.80 Å [WO₄ tetrahedron]. O has 1 W at 1.80 Å and 3 Ag at 2.49 Å. The shortest Ag–Ag distance is 3.31 Å and Ag–W 3.89 Å.", "Formation energy: −1.221 eV per atom, from fcc Ag (space group Fm-3m), bcc W (space group Im-3m) and O₂ molecules.", "D3's coefficients for W aren't steady in this crystal. As its lengths go from 85% to 102%, their change moves D3's energy by 34 meV per atom, by the program s-dftd3. In our tests of HSE06+D3, crystals in which it moved by over 8 meV per atom typically came out 2% larger in volume than in r²SCAN+rVV10, and others 3% smaller. So this cell and its energy may be false.", "Magnetism: no moments survive from a start with parallel spins.", "Band gap (PBE+D3): 1.63 eV, direct, at Γ."], "on_the_method": {"caveats": ["D3's coefficients for W aren't steady in this crystal. As its lengths go from 85% to 102%, their change moves D3's energy by 34 meV per atom, by the program s-dftd3. In our tests of HSE06+D3, crystals in which it moved by over 8 meV per atom typically came out 2% larger in volume than in r²SCAN+rVV10, and others 3% smaller. So this cell and its energy may be false.", "D3's coefficients change steeply with this crystal's size, which may have given it a false cell, energy, modulus or magnetic order."]}}, "run_times": {"this_calculation": ["The learned potential PET-MAD, first guess at the structure, which DFT may not use (14 atoms): 17 s on 4 vCPUs (AMD EPYC).", "PBE+D3 single point, 2 runs (14 atoms): 6 s (6×6×6 k-mesh) and 9 s (4×4×4 k-mesh, spin-polarised) on 4 vCPUs (AMD EPYC).", "PBE+D3 relaxation (14 atoms, 4×4×4 k-mesh, 5 steps): 14 s on 4 vCPUs (AMD EPYC).", "PBE+D3 single point with band energies, 2 runs (14 atoms, 4×4×4 k-mesh): 4 s (bands at 2 k-points) and 7 s (bands at 32 k-points) on 4 vCPUs (AMD EPYC).", "s-dftd3, D3 dispersion energies at several volumes (14 atoms): 1 s on 4 vCPUs (AMD EPYC).", "Together these used 3.9 vCPU-minutes."]}}